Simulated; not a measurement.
{"step": "iPr-amd* + N2H4* → HiPr-amd* + NH2NH*", "abbreviations": {"HiPr-amd": "N,N'-diisopropylacetamidine, C8H18N2", "iPr-amd": "N,N'-diisopropylacetamidinate, C8H17N2"}, "face": "Cu(111)", "about": "Part of a network of reactions for the thermal atomic layer deposition of Cu on itself. The slab was cut from the crystal at rev-vdW-DF2's lattice (a = 3.608 Å), and is 6.2 Å thick, with its lowest 50% of atoms held. In rev-vdW-DF2's tests of this slab with Cl, CO and an adatom, a finer k-mesh than the energies' moved an energy of adsorption by up to 0.02 eV (1.4%), a wider cell (where the site was the same) by 0.03 eV (2.2%), and more held layers by 0.04 eV (3.0%), where the percentages are of those energies' mean size.", "method": "Plane-wave PAW DFT in our DFT code. rev-vdW-DF2 made the structures and vibrations, from starts that learned potentials proposed, and r²SCAN+rVV10, optB88-vdW and RPBE are single points on those structures. optB88-vdW is close kin to rev-vdW-DF2, so their agreement shows little, and RPBE has no dispersion, so it binds large fragments too weakly. A star marks what is adsorbed. Each fragment is alone in its cell on a clean face, where a film that grows is crowded and rough. Energies are electronic, with no zero-point energy unless they say so. The slab is Cu100, with its lowest 50 atoms held, in a cell of 1.41 nm² by 25 Å, with a dipole correction. Its k-mesh is 2×2 shifted for structures and 3×3 shifted for energies, which are extrapolated from a Gaussian smearing of 0.2 eV. Each energy had a search for lower electronic states. rev-vdW-DF2's also tested for a magnet, and the other methods have spin only where it found one. Wavenumbers are with the slab held still, so by the reduced mass the stretch of a bond to one of its atoms is too low, by up to about half where that atom is much the lighter. Reactants and products are each at their lowest found, and apart, from runs that aren't among those timed here. Atoms count as bonded within 1.22 times the sum of their covalent radii plus 0.1 Å, and hollows of different stacking aren't told apart.", "search": "The learned potential PET-MAD began 18 scans and 40 guesses with the bonds half made, and refined the lowest, which it also tried at 24 other places. Another learned potential climbed from 32 copies of the lowest tops. DFT tried 3 of the lowest paths, and a lower one may exist. Moves between sites and conformers are taken to be faster than the step. One calculator jumped between all these structures, which is the likely cause of any warning on its trajectory's energy.", "known_errors": ["Against 15 barriers of small molecules on Ru, Rh, Ir and NiAl, derived from measurements (three are those of functionals that match molecular beams, one of them RPBE), the mean absolute error was 0.41 eV (46% of the mean size) in rev-vdW-DF2, 0.50 (55%) in r²SCAN+rVV10, 0.35 (39%) in optB88-vdW and 0.16 (18%) in RPBE. On average rev-vdW-DF2 put the 7 from the gas 0.56 eV (77%) too low, the 5 splittings on the surface 0.29 eV (31%) too low and the 3 recombinations 0.28 eV (22%) too high. In rev-vdW-DF2, 29 differences between them of over 0.2 eV (0.87 on average) were 58% off, and 86% had the right sign. So rev-vdW-DF2 missed our pass mark (0.2 eV and 25%, with differences under 50% off and 85% right in sign). RPBE met it. Trends between faces are barely tested. No measured case had a halogen, a precursor or a large ligand, or was on Mo or a silicide.", "A random 162 steps were searched again on PET-MAD alone, about three times as hard and from another seed. In rev-vdW-DF2 its top was over 0.1 eV lower (about 14% of a typical barrier) in 24, and that much higher in 11. Only 10 of the lower ones were converged saddles that lead to the products, and those were at most 0.5 eV lower.", "As a test of the program alone, VASP made r²SCAN+rVV10 single points on the same structures for 1099 steps of smaller fragments without spin. Its barriers differed from our DFT code's by a mean 0.004 eV (0.6% of their mean size), and by at most 0.03."], "outcome": "The top is a saddle that was converged on DFT's forces, with a negative curvature along its mode. DFT relaxations from its two sides gave the structures before and after it. Those could stop at 0.05 eV/Å, so either may be a shelf and no true minimum.", "top_above_the_reactants_eV": {"rev-vdW-DF2": 0.56, "r²SCAN+rVV10": 0.56, "optB88-vdW": 0.58, "RPBE": 0.93, "range": "0.37 eV, 56% of their mean size (0.02 eV without RPBE)"}, "reaction_energy_eV": {"rev-vdW-DF2": -0.13, "r²SCAN+rVV10": -0.15, "optB88-vdW": -0.11, "RPBE": -0.13, "range": "0.04 eV, 31% of their mean size (0.04 eV without RPBE)", "signs": "agree"}, "rates": {"about": "By transition-state theory, at kT/h over the highest in free energy of the top and the two sides, with no tunnelling, diffusion or count of equivalent paths. Where two fragments meet, a constant is per site, and is to be multiplied by both coverages. The adsorbate's atoms vibrate harmonically on a rigid slab, with imaginary modes and those under 50 cm⁻¹ raised to that, which understates the entropy of what is loosely bound.", "°C": [200, 300, 400], "forward": {"rev-vdW-DF2_zero_point_change_to_the_top_eV": -0.12, "rev-vdW-DF2_prefactor_over_the_top_at_300_°C_per_s": "1.4e+11", "log10_rate_constant_per_s": {"rev-vdW-DF2": [6.5, 7.3, 7.9], "r²SCAN+rVV10": [6.5, 7.3, 7.9], "optB88-vdW": [6.3, 7.2, 7.7], "RPBE": [2.5, 4.0, 5.0], "range": [4.0, 3.3, 2.9], "range_without_RPBE": [0.2, 0.1, 0.2]}}, "backward": {"rev-vdW-DF2_zero_point_change_to_the_top_eV": -0.13, "rev-vdW-DF2_prefactor_over_the_top_at_300_°C_per_s": "1.5e+12", "log10_rate_constant_per_s": {"rev-vdW-DF2": [6.3, 7.3, 8.1], "r²SCAN+rVV10": [6.0, 7.1, 7.9], "optB88-vdW": [6.3, 7.4, 8.1], "RPBE": [2.3, 4.0, 5.2], "range": [4.0, 3.4, 2.9], "range_without_RPBE": [0.3, 0.3, 0.2]}}}, "in_rev-vdW-DF2": {"apart": {"iPr-amd*": "N to 1 Cu (×2)", "N2H4*": "N to 1 Cu", "HiPr-amd*": "N to 1 Cu", "NH2NH*": "N to 2 Cu; N to 1 Cu"}, "along_the_path": {"before": {"eV_against_the_top_on_the_structures_mesh": -0.45, "parting_N31–H32_Å": 1.03, "forming_N17–H32_Å": 2.16, "bonded": "N to 1 Cu (×4)"}, "top": {"eV_against_the_top_on_the_structures_mesh": 0.0, "parting_N31–H32_Å": 1.36, "forming_N17–H32_Å": 1.24, "bonded": "N to 1 Cu (×4)"}, "after": {"eV_against_the_top_on_the_structures_mesh": -0.09, "parting_N31–H32_Å": 1.74, "forming_N17–H32_Å": 1.07, "bonded": "N to 1 Cu (×4)"}}, "at_the_top": {"bonds_to_the_slab_Å": {"N6–Cu(s)": [2.1], "N17–Cu(s)": [2.21], "N28–Cu(s)": [2.1], "N31–Cu(s)": [1.99]}, "own_bonds_Å": {"C1–C5": 1.51, "C5–N6": 1.32, "N6–C7": 1.49, "C7–C9": 1.52, "C7–C13": 1.53, "C5–N17": 1.38, "N17–C18": 1.49, "C18–C20": 1.53, "C18–C24": 1.54, "N28–N31": 1.47, "N17–H32": 1.24}, "bader_charge_e": -0.41, "bader_charges_e": {"C1": 0.01, "C5": 0.96, "N6": -1.09, "C7": 0.34, "C9": 0.02, "C13": 0.0, "N17": -1.09, "C18": 0.31, "C20": 0.02, "C24": 0.0, "N28": -0.69, "N31": -0.74}, "work_function_eV": {"clean": 5.04, "with_it": 3.43}, "d_band_centre_of_the_bonded_atoms_when_clean_eV": -2.45, "largest_move_of_a_slab_atom_Å": 0.35, "wavenumbers_cm-1": "935i 40 54 59 64 107 121 126 130 133 147 168 176 197 209 219 230 243 257 284 310 322 343 381 412 419 425 443 480 505 534 586 623 687 770 800 859 884 897 906 914 922 936 987 1002 1022 1058 1085 1097 1109 1121 1152 1155 1165 1247 1295 1303 1305 1332 1338 1344 1349 1353 1361 1370 1398 1406 1409 1416 1419 1427 1428 1440 1442 1454 1461 1490 1559 1658 2819 2845 2857 2914 2927 2935 2949 2961 2968 2980 2991 3000 3004 3009 3009 3038 3111 3283 3345 3380", "structure_Å": "C1 0.00 0.00 4.26; H2 -1.02 0.39 4.33; H3 0.17 -0.66 5.13; H4 0.69 0.85 4.34; C5 0.20 -0.75 2.97; N6 1.40 -0.87 2.42; C7 2.56 -0.57 3.30; H8 2.22 -0.65 4.35; C9 3.64 -1.63 3.14; H10 3.24 -2.64 3.27; H11 4.44 -1.46 3.89; H12 4.11 -1.58 2.14; C13 3.11 0.84 3.10; H14 2.33 1.61 3.16; H15 3.89 1.06 3.85; H16 3.59 0.93 2.11; N17 -0.86 -1.37 2.35; C18 -2.22 -1.44 2.96; H19 -2.78 -2.01 2.19; C20 -2.27 -2.29 4.24; H21 -1.88 -1.76 5.12; H22 -1.70 -3.23 4.12; H23 -3.32 -2.56 4.45; C24 -2.98 -0.12 3.14; H25 -2.63 0.65 2.44; H26 -4.05 -0.28 2.94; H27 -2.91 0.29 4.16; N28 -0.64 -4.99 2.07; H29 -1.48 -4.84 2.64; H30 -0.07 -5.71 2.53; N31 0.11 -3.74 1.94; H32 -0.49 -2.54 2.18; H33 0.96 -3.80 2.52; Cu(s) 1.65 -1.10 0.35; Cu(s) -0.96 -1.12 0.15; Cu(s) -0.97 -5.60 0.09; Cu(s) 0.42 -3.38 0.02"}}, "notes": ["Whatever has over nine atoms other than H is in a wider cell than the rest. Each energy is taken against its own cell's clean slab."], "run_times": ["a search for a fragment's poses with the learned potential PET-MAD (127 atoms): 1,920 s on 16 vCPUs (Intel Xeon).", "a search for a step's saddles with the learned potential PET-MAD (133 atoms): 2,275 s on 16 vCPUs (Intel Xeon).", "rev-vdW-DF2 search for a saddle and its ends in our DFT code, with the learned potential PET-MAD choosing the steps (133 atoms): 1,926 s on 16 vCPUs (AMD EPYC).", "rev-vdW-DF2 relaxation of a slab in our DFT code (100 atoms): 52 s on 16 vCPUs (AMD EPYC).", "rev-vdW-DF2 single point on a slab in our DFT code, with a search for lower electronic states, 3 runs (100 to 133 atoms): 39 to 1,068 s each on 16 vCPUs (AMD EPYC, Intel Xeon).", "r²SCAN+rVV10 single point on a slab in our DFT code, with a search for lower electronic states, 2 runs (100 to 133 atoms): 264 to 430 s each on 16 vCPUs (AMD EPYC).", "optB88-vdW single point on a slab in our DFT code, with a search for lower electronic states, 2 runs (100 to 133 atoms): 123 to 194 s each on 16 vCPUs (AMD EPYC, Intel Xeon).", "RPBE single point on a slab in our DFT code, with a search for lower electronic states, 2 runs (100 to 133 atoms): 98 to 118 s each on 16 vCPUs (AMD EPYC, Intel Xeon).", "searches for saddles and their ends with a learned potential, and not DFT (133 atoms): 30 s on one shared H100.", "rev-vdW-DF2 force constants of an adsorbate by finite differences in our DFT code, 6 runs (133 atoms): 1,107 to 1,686 s each on 16 vCPUs (AMD EPYC)."]}